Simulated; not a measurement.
{"formula": "SnSe", "space_group": "Cmcm", "property": "core-level binding energy in X-ray photoemission", "of": {"line": "Sn 3d5/2"}, "method": {"name": "HSE06 without the valence electrons' spin–orbit coupling, with a core electron taken out of one atom in a supercell of 48 atoms, and the valence electrons relaxed (ΔSCF)", "program": "dft", "known_error": "In our tests without moments, this calculation in HSE06 put 15 measured lines of elements past Ti too low by 0.4 to 2.8 eV, so only differences between one element's crystals should be set against measurements."}, "notes": ["The hole leaves the supercell charged. The DFT code adds 0.09 eV for its periodic images, with the electrons' permittivity of 13.9 to 27.5 that it gives in r²SCAN.", "Counted from the valence band's top, an energy tells as much of that top as of the atom's charge, and a spectrum that is counted from the Fermi level would lie higher.", "The energies are the calculation's own, with no measured line to set their scale. In the supercell, the DFT code's search for a lower state of the electrons was off. Satellites, vibrations and surfaces are left out.", "The remaining notes are on the crystal's structure and ground state.", "A real form can lie above another if it is made at high pressure or temperature. DFT can also misrank two forms, as r²SCAN puts rutile above anatase, and hcp Co above bcc."], "caution": "The crystal's structure or ground state is in some doubt; see the notes after the results.", "structure": {"cell": {"a": 4.249, "b": 11.787, "c": 4.224}, "sites": [["Sn", "4c", 0, 0.1252, 0.25], ["Se", "4c", 0, 0.3547, 0.25]], "relaxed_in": "r²SCAN+rVV10", "starting_structure": "a calculated one from the Materials Project"}, "values": {"binding_energy_from_the_valence_band_top_eV": 482.95, "counted_from": "the valence band's top"}, "ground_state": {"method": "r²SCAN+rVV10", "program": "dft", "energy_above_hull_meV_per_atom": 20, "magnetic_order": "none"}, "notes_on_the_results": {"notes": ["The same calculation in plain r²SCAN gives 485.49 eV. Part of that difference is the core's own, and alike in all of the element's crystals.", "The energies include +0.34 eV, by which a finer search of the k-points moves their zero in the ground state's own functional.", "The remaining notes are on the crystal's structure and ground state.", "The crystal lies 20 meV per atom above another structure of this formula, one from the Materials Project in space group Pnma.", "In r²SCAN+rVV10, a gap as narrow as this crystal's is often half the real one, or less."]}, "run_times": {"this_property": ["HSE06 single point (4 atoms, 96 k-points): 7 s on 16 vCPUs (AMD EPYC).", "r²SCAN DFPT permittivity and Born charges with their ground state (4 atoms, 288 k-points, further k-points of its own for the field's response): 34 s on 16 vCPUs (AMD EPYC).", "pydefect, image-charge correction: 1 s on 4 vCPUs (AMD EPYC).", "HSE06 ΔSCF core-level binding energy from a ground state and a spin-polarised core-hole run (48 atoms, 8 k-points): 28 min on 32 vCPUs (Intel Xeon).", "r²SCAN+rVV10 single point (4 atoms, 96 k-points): 4 s on 4 vCPUs (AMD EPYC).", "r²SCAN single point (4 atoms, 96 k-points): 3 s on 4 vCPUs (AMD EPYC).", "r²SCAN ΔSCF core-level binding energy from a ground state and a spin-polarised core-hole run (48 atoms, 8 k-points): 72 s on 16 vCPUs (AMD EPYC).", "Together these used 16 vCPU-hours."]}}